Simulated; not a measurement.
{"material": "amorphous Sc₀.₈Ti₀.₂O₁.₆ on GaN", "family": "amorphous insulators on GaN and silicon carbide", "design": {"channel": "GaN", "host": "Sc", "guest": "Ti", "share": 0.2, "nitrogen": 0}, "what": "one periodic stack of amorphous Sc₀.₈Ti₀.₂O₁.₆ and GaN(0001), with two interfaces", "formula": "Ga120Sc36Ti9H18N120O81", "method": "Quenched from the melt with the learned potential PET-MAD, and partly relaxed in r²SCAN with the channel's inner planes held. The barriers use this stack's line-up, HSE06 edges for the channel, and dielectric-dependent PBE0 edges for the vibrating glass. The channel is two mirrored halves, whose backs are capped with hydrogen and face each other across a gap.", "check_against_measurements": {"summary": "Barriers for holes were compared with 18 photoemission values from three groups, mostly of simple oxides on GaN. A change of insulator within one group's values was 0.63 eV off, against 1.03 eV for predicting no change, but among the metal oxides alone it was hardly better than predicting no change. Barriers for electrons failed the same check (1.6 eV off, no better than no change), and oxynitrides, the interface's own dipole and the other properties are unchecked.", "properties": {"barrier for holes": {"bar": "missed, with an error in a change of 0.63 eV, where 0.5 was allowed and predicting no change gives 1.03", "least_change_taken_as_resolved": "0.65 eV"}}, "failed": {"barrier for electrons": "an error in a change of 1.63 eV, against a bar of 0.50 and 1.60 for predicting no change"}}, "known_limit": "Against 12 measured cases on GaN and SiC, ten of this method's conduction edges were within about 0.8 eV, as often high as low. MgO's was about 3 eV too low, and that of an oxide of Al and Ti 1.5 eV too high. So a change in the barrier for electrons between insulators was no better than predicting none.", "caveats": ["By our own rule, a cell is partly crystallised if its cations' strongest Bragg peak is over half a perfect crystal's. Glassy ones have 0.15 to 0.4 of it, and some lie between.", "The hybrid's gaps of these glasses can miss those of real films by about 2 eV either way. Silica's is 9.9 eV against a measured 8.9 (Afanas'ev and Stesmans, 2000), and MgO's barriers on GaN are 2.3 eV for holes and 0.1 for electrons, against a measured 1.2 and 2.8 (Supardan and colleagues, 2019)."], "quench_ps": 13.8, "partly_crystallised": false, "strongest_bragg_peak_of_the_cations": 0.2, "barriers_ev": {"electrons": 1.753, "holes": 0.628}, "r2scan_gap_at_one_k_point_ev": 2.421, "largest_force_left_ev_angstrom": 0.06, "structure_from_learned_potential": {"lattice_angstrom": [[9.567, 5.524, 0.0], [-9.567, 5.524, 0.0], [0.0, 0.0, 46.38]], "sites_fractional": [["Ga", 0.0043, 0.5039, 0.6041], ["Ga", 0.1727, 0.8354, 0.6051], ["Ga", 0.0017, 0.0002, 0.5973], ["Ga", 0.1706, 0.3341, 0.6046], ["Ga", 0.3309, 0.6668, 0.6042], ["Ga", 0.3425, 0.1671, 0.6055], ["Ga", 0.5019, 0.5043, 0.6077], ["Ga", 0.6617, 0.8274, 0.603], ["Ga", 0.5084, 0.0036, 0.6067], ["Ga", 0.6705, 0.3348, 0.6047], ["Ga", 0.833, 0.6638, 0.6048], ["Ga", 0.8416, 0.1703, 0.6069], ["N", 0.1675, 0.6693, 0.5897], ["N", 0.3401, 0.0011, 0.5917], ["N", 0.1722, 0.1654, 0.5909], ["N", 0.3361, 0.5012, 0.5914], ["N", 0.4985, 0.8341, 0.5909], ["N", 0.5034, 0.3387, 0.5917], ["N", 0.6668, 0.6642, 0.5908], ["N", 0.8327, 0.9986, 0.591], ["N", 0.6749, 0.1687, 0.5914], ["N", 0.8365, 0.5009, 0.5904], ["N", 0.0024, 0.8326, 0.5916], ["N", 0.0041, 0.3349, 0.5917], ["Ga", 0.1668, 0.6668, 0.5485], ["Ga", 0.3349, 0.0003, 0.5494], ["Ga", 0.1696, 0.1684, 0.5482], ["Ga", 0.3348, 0.5007, 0.5493], ["Ga", 0.4989, 0.8338, 0.5489], ["Ga", 0.501, 0.3351, 0.5496], ["Ga", 0.6659, 0.6651, 0.5489], ["Ga", 0.8314, 0.0002, 0.5482], ["Ga", 0.6676, 0.1669, 0.5495], ["Ga", 0.8335, 0.4995, 0.5488], ["Ga", 0.0003, 0.831, 0.5483], ["Ga", 0.0001, 0.3334, 0.5493], ["N", 0.0, 0.5, 0.5352], ["N", 0.1667, 0.8333, 0.5352], ["N", 0.0, 0.0, 0.5352], ["N", 0.1667, 0.3333, 0.5352], ["N", 0.3333, 0.6667, 0.5352], ["N", 0.3333, 0.1667, 0.5352], ["N", 0.5, 0.5, 0.5352], ["N", 0.6667, 0.8333, 0.5352], ["N", 0.5, 0.0, 0.5352], ["N", 0.6667, 0.3333, 0.5352], ["N", 0.8333, 0.6667, 0.5352], ["N", 0.8333, 0.1667, 0.5352], ["Ga", 0.0, 0.5, 0.493], ["Ga", 0.1667, 0.8333, 0.493], ["Ga", 0.0, 0.0, 0.493], ["Ga", 0.1667, 0.3333, 0.493], ["Ga", 0.3333, 0.6667, 0.493], ["Ga", 0.3333, 0.1667, 0.493], ["Ga", 0.5, 0.5, 0.493], ["Ga", 0.6667, 0.8333, 0.493], ["Ga", 0.5, 0.0, 0.493], ["Ga", 0.6667, 0.3333, 0.493], ["Ga", 0.8333, 0.6667, 0.493], ["Ga", 0.8333, 0.1667, 0.493], ["N", 0.1667, 0.6667, 0.4792], ["N", 0.3333, 1.0, 0.4792], ["N", 0.1667, 0.1667, 0.4792], ["N", 0.3333, 0.5, 0.4792], ["N", 0.5, 0.8333, 0.4792], ["N", 0.5, 0.3333, 0.4792], ["N", 0.6667, 0.6667, 0.4792], ["N", 0.8333, 1.0, 0.4792], ["N", 0.6667, 0.1667, 0.4792], ["N", 0.8333, 0.5, 0.4792], ["N", 0.0, 0.8333, 0.4792], ["N", 1.0, 0.3333, 0.4792], ["Ga", 0.1667, 0.6667, 0.437], ["Ga", 0.3333, 1.0, 0.437], ["Ga", 0.1667, 0.1667, 0.437], ["Ga", 0.3333, 0.5, 0.437], ["Ga", 0.5, 0.8333, 0.437], ["Ga", 0.5, 0.3333, 0.437], ["Ga", 0.6667, 0.6667, 0.437], ["Ga", 0.8333, 1.0, 0.437], ["Ga", 0.6667, 0.1667, 0.437], ["Ga", 0.8333, 0.5, 0.437], ["Ga", 0.0, 0.8333, 0.437], ["Ga", 1.0, 0.3333, 0.437], ["N", 0.0, 0.5, 0.4232], ["N", 0.1667, 0.8333, 0.4232], ["N", 0.0, 0.0, 0.4232], ["N", 0.1667, 0.3333, 0.4232], ["N", 0.3333, 0.6667, 0.4232], ["N", 0.3333, 0.1667, 0.4232], ["N", 0.5, 0.5, 0.4232], ["N", 0.6667, 0.8333, 0.4232], ["N", 0.5, 0.0, 0.4232], ["N", 0.6667, 0.3333, 0.4232], ["N", 0.8333, 0.6667, 0.4232], ["N", 0.8333, 0.1667, 0.4232], ["Ga", 0.0, 0.5, 0.381], ["Ga", 0.1667, 0.8333, 0.381], ["Ga", 0.0, 0.0, 0.381], ["Ga", 0.1667, 0.3333, 0.381], ["Ga", 0.3333, 0.6667, 0.381], ["Ga", 0.3333, 0.1667, 0.381], ["Ga", 0.5, 0.5, 0.381], ["Ga", 0.6667, 0.8333, 0.381], ["Ga", 0.5, 0.0, 0.381], ["Ga", 0.6667, 0.3333, 0.381], ["Ga", 0.8333, 0.6667, 0.381], ["Ga", 0.8333, 0.1667, 0.381], ["N", 0.1667, 0.6667, 0.3672], ["N", 0.3333, 1.0, 0.3672], ["N", 0.1667, 0.1667, 0.3672], ["N", 0.3333, 0.5, 0.3672], ["N", 0.5, 0.8333, 0.3672], ["N", 0.5, 0.3333, 0.3672], ["N", 0.6667, 0.6667, 0.3672], ["N", 0.8333, 1.0, 0.3672], ["N", 0.6667, 0.1667, 0.3672], ["N", 0.8333, 0.5, 0.3672], ["N", 0.0, 0.8333, 0.3672], ["N", 1.0, 0.3333, 0.3672], ["H", 0.3333, 1.0, 0.3452], ["H", 0.1667, 0.1667, 0.3452], ["H", 0.3333, 0.5, 0.3452], ["H", 0.5, 0.8333, 0.3452], ["H", 0.6667, 0.6667, 0.3452], ["H", 0.6667, 0.1667, 0.3452], ["H", 0.8333, 0.5, 0.3452], ["H", 0.0, 0.8333, 0.3452], ["H", 1.0, 0.3333, 0.3452], ["Ga", 0.9959, 0.5045, 0.0021], ["Ga", 0.1654, 0.8342, 0.0072], ["Ga", 0.9961, 0.9996, 0.0003], ["Ga", 0.1652, 0.3333, 0.0023], ["Ga", 0.3292, 0.6663, 0.0014], ["Ga", 0.3331, 0.1693, 0.0006], ["Ga", 0.4992, 0.5035, 0.9996], ["Ga", 0.6625, 0.8365, 0.9979], ["Ga", 0.5011, 0.0006, 0.9976], ["Ga", 0.6628, 0.3354, 0.9976], ["Ga", 0.8304, 0.6631, 0.9958], ["Ga", 0.8325, 0.1694, 0.0009], ["N", 0.1648, 0.6685, 0.0159], ["N", 0.3342, 0.0016, 0.0132], ["N", 0.1646, 0.1651, 0.0145], ["N", 0.3318, 0.5, 0.0147], ["N", 0.4963, 0.8346, 0.0138], ["N", 0.4973, 0.3355, 0.0137], ["N", 0.6704, 0.6726, 0.0122], ["N", 0.8306, 0.9996, 0.0136], ["N", 0.6638, 0.1695, 0.0132], ["N", 0.8272, 0.5, 0.0135], ["N", 0.9951, 0.8302, 0.0127], ["N", 0.9991, 0.3374, 0.0141], ["Ga", 0.1669, 0.6656, 0.0576], ["Ga", 0.336, 0.002, 0.0564], ["Ga", 0.1667, 0.1664, 0.0564], ["Ga", 0.334, 0.4999, 0.0564], ["Ga", 0.5004, 0.8341, 0.0556], ["Ga", 0.5006, 0.3344, 0.0556], ["Ga", 0.6678, 0.6681, 0.0548], ["Ga", 0.8321, 0.9993, 0.0557], ["Ga", 0.6661, 0.1676, 0.0553], ["Ga", 0.8313, 0.4999, 0.0555], ["Ga", 0.9968, 0.8321, 0.0562], ["Ga", 0.9996, 0.3334, 0.0563], ["N", 0.0, 0.5, 0.0698], ["N", 0.1667, 0.8333, 0.0698], ["N", 0.0, 0.0, 0.0698], ["N", 0.1667, 0.3333, 0.0698], ["N", 0.3333, 0.6667, 0.0698], ["N", 0.3333, 0.1667, 0.0698], ["N", 0.5, 0.5, 0.0698], ["N", 0.6667, 0.8333, 0.0698], ["N", 0.5, 0.0, 0.0698], ["N", 0.6667, 0.3333, 0.0698], ["N", 0.8333, 0.6667, 0.0698], ["N", 0.8333, 0.1667, 0.0698], ["Ga", 0.0, 0.5, 0.112], ["Ga", 0.1667, 0.8333, 0.112], ["Ga", 0.0, 0.0, 0.112], ["Ga", 0.1667, 0.3333, 0.112], ["Ga", 0.3333, 0.6667, 0.112], ["Ga", 0.3333, 0.1667, 0.112], ["Ga", 0.5, 0.5, 0.112], ["Ga", 0.6667, 0.8333, 0.112], ["Ga", 0.5, 0.0, 0.112], ["Ga", 0.6667, 0.3333, 0.112], ["Ga", 0.8333, 0.6667, 0.112], ["Ga", 0.8333, 0.1667, 0.112], ["N", 0.1667, 0.6667, 0.1258], ["N", 0.3333, 1.0, 0.1258], ["N", 0.1667, 0.1667, 0.1258], ["N", 0.3333, 0.5, 0.1258], ["N", 0.5, 0.8333, 0.1258], ["N", 0.5, 0.3333, 0.1258], ["N", 0.6667, 0.6667, 0.1258], ["N", 0.8333, 1.0, 0.1258], ["N", 0.6667, 0.1667, 0.1258], ["N", 0.8333, 0.5, 0.1258], ["N", 0.0, 0.8333, 0.1258], ["N", 1.0, 0.3333, 0.1258], ["Ga", 0.1667, 0.6667, 0.168], ["Ga", 0.3333, 1.0, 0.168], ["Ga", 0.1667, 0.1667, 0.168], ["Ga", 0.3333, 0.5, 0.168], ["Ga", 0.5, 0.8333, 0.168], ["Ga", 0.5, 0.3333, 0.168], ["Ga", 0.6667, 0.6667, 0.168], ["Ga", 0.8333, 1.0, 0.168], ["Ga", 0.6667, 0.1667, 0.168], ["Ga", 0.8333, 0.5, 0.168], ["Ga", 0.0, 0.8333, 0.168], ["Ga", 1.0, 0.3333, 0.168], ["N", 0.0, 0.5, 0.1818], ["N", 0.1667, 0.8333, 0.1818], ["N", 0.0, 0.0, 0.1818], ["N", 0.1667, 0.3333, 0.1818], ["N", 0.3333, 0.6667, 0.1818], ["N", 0.3333, 0.1667, 0.1818], ["N", 0.5, 0.5, 0.1818], ["N", 0.6667, 0.8333, 0.1818], ["N", 0.5, 0.0, 0.1818], ["N", 0.6667, 0.3333, 0.1818], ["N", 0.8333, 0.6667, 0.1818], ["N", 0.8333, 0.1667, 0.1818], ["Ga", 0.0, 0.5, 0.224], ["Ga", 0.1667, 0.8333, 0.224], ["Ga", 0.0, 0.0, 0.224], ["Ga", 0.1667, 0.3333, 0.224], ["Ga", 0.3333, 0.6667, 0.224], ["Ga", 0.3333, 0.1667, 0.224], ["Ga", 0.5, 0.5, 0.224], ["Ga", 0.6667, 0.8333, 0.224], ["Ga", 0.5, 0.0, 0.224], ["Ga", 0.6667, 0.3333, 0.224], ["Ga", 0.8333, 0.6667, 0.224], ["Ga", 0.8333, 0.1667, 0.224], ["N", 0.1667, 0.6667, 0.2378], ["N", 0.3333, 1.0, 0.2378], ["N", 0.1667, 0.1667, 0.2378], ["N", 0.3333, 0.5, 0.2378], ["N", 0.5, 0.8333, 0.2378], ["N", 0.5, 0.3333, 0.2378], ["N", 0.6667, 0.6667, 0.2378], ["N", 0.8333, 1.0, 0.2378], ["N", 0.6667, 0.1667, 0.2378], ["N", 0.8333, 0.5, 0.2378], ["N", 0.0, 0.8333, 0.2378], ["N", 1.0, 0.3333, 0.2378], ["H", 0.3333, 1.0, 0.2598], ["H", 0.1667, 0.1667, 0.2598], ["H", 0.3333, 0.5, 0.2598], ["H", 0.5, 0.8333, 0.2598], ["H", 0.6667, 0.6667, 0.2598], ["H", 0.6667, 0.1667, 0.2598], ["H", 0.8333, 0.5, 0.2598], ["H", 0.0, 0.8333, 0.2598], ["H", 1.0, 0.3333, 0.2598], ["Sc", 0.4686, 0.6723, 0.9384], ["Sc", 0.7941, 0.3424, 0.8954], ["O", 0.7976, 0.7632, 0.8187], ["O", 0.559, 0.705, 0.7025], ["O", 0.9795, 0.4512, 0.9136], ["O", 0.1736, 0.5336, 0.8548], ["O", 0.8467, 0.8294, 0.8781], ["O", 0.1393, 0.6493, 0.8023], ["O", 0.6665, 0.1703, 0.9157], ["O", 0.1274, 0.0088, 0.8515], ["Sc", 0.8119, 0.1466, 0.8357], ["Sc", 0.6374, 0.5156, 0.932], ["O", 0.7184, 0.0225, 0.7962], ["Sc", 0.1392, 0.4724, 0.9412], ["O", 0.7665, 0.7621, 0.745], ["O", 0.558, 0.6312, 0.7896], ["Sc", 0.8024, 0.6454, 0.8633], ["O", 0.3015, 0.6414, 0.9629], ["O", 0.6819, 0.3363, 0.644], ["O", 0.9867, 0.182, 0.858], ["O", 0.0795, 0.6202, 0.7466], ["Sc", 0.6293, 0.3114, 0.8286], ["O", 0.02, 0.0097, 0.9609], ["O", 0.1212, 0.8799, 0.7339], ["O", 0.1459, 0.2724, 0.7554], ["O", 0.3782, 0.1796, 0.6446], ["O", 0.01, 0.6406, 0.6909], ["Sc", 0.9474, 0.6934, 0.7276], ["O", 0.0153, 0.0577, 0.7956], ["O", 0.6327, 0.8557, 0.959], ["O", 0.018, 0.5439, 0.9635], ["Sc", 0.7016, 0.9892, 0.6633], ["O", 0.2692, 0.4318, 0.6945], ["O", 0.9647, 0.734, 0.781], ["O", 0.3263, 0.1836, 0.7494], ["O", 0.4232, 0.229, 0.8436], ["O", 0.2879, 0.7073, 0.6969], ["Sc", 0.664, 0.8353, 0.8861], ["O", 0.7432, 0.5785, 0.697], ["O", 0.2922, 0.5158, 0.9157], ["Ti", 0.6452, 0.4299, 0.72], ["Sc", 0.5327, 0.1769, 0.6708], ["O", 0.554, 0.0295, 0.6456], ["O", 0.2824, 0.8352, 0.8555], ["O", 0.3667, 0.062, 0.8981], ["O", 0.1588, 0.1548, 0.9072], ["Sc", 0.1352, 0.3449, 0.8363], ["O", 0.5116, 0.6769, 0.846], ["O", 0.8163, 0.6505, 0.644], ["Sc", 0.3118, 0.866, 0.8999], ["O", 0.1791, 0.3058, 0.6429], ["O", 0.2958, 0.6535, 0.6432], ["O", 0.3206, 0.1615, 0.9601], ["Sc", 0.0489, 0.2303, 0.6761], ["O", 0.4691, 0.3122, 0.6982], ["O", 0.9826, 0.6786, 0.8464], ["Ti", 0.961, 0.6062, 0.9311], ["O", 0.5884, 0.6446, 0.9068], ["Sc", 0.3183, 0.348, 0.7304], ["Sc", 0.3531, 0.2451, 0.8831], ["Sc", 0.3587, 0.5917, 0.8778], ["O", 0.9434, 0.3493, 0.7534], ["O", 0.8386, 0.646, 0.9556], ["Sc", 0.4625, 0.4854, 0.829], ["O", 0.648, 0.1697, 0.7546], ["O", 0.6508, 0.0149, 0.7029], ["O", 0.3323, 0.552, 0.7459], ["Sc", 0.8352, 0.4957, 0.6668], ["Ti", 0.7444, 0.8943, 0.7248], ["O", 0.1782, 0.8305, 0.6448], ["Sc", 0.3197, 0.0249, 0.8369], ["Ti", 0.6976, 0.0401, 0.9389], ["O", 0.5088, 0.3388, 0.9095], ["O", 0.0098, 0.5268, 0.6437], ["O", 0.8311, 0.1615, 0.9616], ["O", 0.4033, 0.0232, 0.6997], ["O", 0.5314, 0.4815, 0.7423], ["Sc", 0.5013, 0.1782, 0.9345], ["Sc", 0.3904, 0.6151, 0.6762], ["O", 0.8161, 0.9025, 0.6874], ["Sc", 0.6999, 0.7032, 0.6698], ["Sc", 0.4447, 0.8862, 0.7188], ["Sc", 0.1235, 0.4794, 0.7282], ["O", 0.1815, 0.1683, 0.6943], ["O", 0.1521, 0.3126, 0.9619], ["Sc", 0.9965, 0.0302, 0.8794], ["O", 0.1195, 0.7505, 0.9183], ["O", 0.8743, 0.1473, 0.646], ["Sc", 0.1805, 0.8109, 0.7702], ["O", 0.6329, 0.4891, 0.8441], ["O", 0.5114, 0.0209, 0.9581], ["Ti", 0.1575, 0.6855, 0.6649], ["O", 0.5203, 0.1008, 0.8115], ["O", 0.2145, 0.9728, 0.7996], ["O", 0.5736, 0.8407, 0.7486], ["O", 0.324, 0.4031, 0.8634], ["Sc", 0.2189, 0.1732, 0.7846], ["O", 0.3902, 0.9099, 0.7606], ["O", 0.9684, 0.3054, 0.8096], ["O", 0.4551, 0.797, 0.9018], ["Sc", 0.2569, 0.0579, 0.7158], ["Sc", 0.6541, 0.8212, 0.8167], ["Ti", 0.1382, 0.6689, 0.8403], ["Sc", 0.9417, 0.4925, 0.7802], ["Sc", 0.0077, 0.8906, 0.8146], ["O", 0.7863, 0.0038, 0.9099], ["Sc", 0.7557, 0.6252, 0.7825], ["O", 0.7064, 0.9511, 0.8501], ["O", 0.8563, 0.0725, 0.7377], ["O", 0.7101, 0.3196, 0.6994], ["Ti", 0.1625, 0.1605, 0.9462], ["Ti", 0.5167, 0.6456, 0.75], ["O", 0.6387, 0.8091, 0.6424], ["Sc", 0.9548, 0.1821, 0.7738], ["O", 0.7598, 0.4491, 0.7997], ["O", 0.2809, 0.346, 0.8084], ["O", 0.794, 0.5102, 0.747], ["O", 0.6381, 0.3486, 0.9589], ["Sc", 0.3453, 0.3165, 0.6663], ["O", 0.4891, 0.5179, 0.6488], ["O", 0.7557, 0.279, 0.8543], ["O", 0.9835, 0.3347, 0.6991], ["Sc", 0.7961, 0.2195, 0.7227], ["O", 0.8043, 0.5364, 0.9021], ["O", 0.5121, 0.5378, 0.9609], ["Ti", 0.5654, 0.0353, 0.7792]]}, "structure_after_r2scan": {"lattice_angstrom": [[9.567, 5.524, 0.0], [-9.567, 5.524, 0.0], [0.0, 0.0, 46.38]], "sites_fractional": [["Ga", 0.0039, 0.5025, 0.6043], ["Ga", 0.1724, 0.8342, 0.6052], ["Ga", 0.0016, 0.9998, 0.598], ["Ga", 0.1703, 0.3332, 0.6044], ["Ga", 0.33, 0.6642, 0.6045], ["Ga", 0.3421, 0.1661, 0.6054], ["Ga", 0.5008, 0.503, 0.6079], ["Ga", 0.6616, 0.8261, 0.6032], ["Ga", 0.5081, 0.0024, 0.6068], ["Ga", 0.6701, 0.3335, 0.6049], ["Ga", 0.8322, 0.6622, 0.6051], ["Ga", 0.8414, 0.1693, 0.6072], ["N", 0.1673, 0.6683, 0.5899], ["N", 0.3398, 1.0, 0.5917], ["N", 0.1721, 0.1643, 0.5908], ["N", 0.336, 0.5001, 0.5912], ["N", 0.4978, 0.8324, 0.5911], ["N", 0.5034, 0.3379, 0.5918], ["N", 0.6665, 0.6629, 0.5909], ["N", 0.8325, 0.9978, 0.5911], ["N", 0.6747, 0.1676, 0.5915], ["N", 0.8363, 0.4999, 0.5905], ["N", 0.0019, 0.8317, 0.5918], ["N", 0.0036, 0.3337, 0.5916], ["Ga", 0.1668, 0.6666, 0.5487], ["Ga", 0.3349, 0.0001, 0.5495], ["Ga", 0.1695, 0.1681, 0.5483], ["Ga", 0.3348, 0.5007, 0.5494], ["Ga", 0.4986, 0.8336, 0.5492], ["Ga", 0.5011, 0.3352, 0.5497], ["Ga", 0.6658, 0.6649, 0.5491], ["Ga", 0.8314, 0.0002, 0.5485], ["Ga", 0.6677, 0.1668, 0.5496], ["Ga", 0.8335, 0.4995, 0.549], ["Ga", 0.0002, 0.831, 0.5487], ["Ga", 0.9999, 0.3333, 0.5494], ["N", 0.0, 0.5, 0.5352], ["N", 0.1667, 0.8333, 0.5352], ["N", 0.0, 0.0, 0.5352], ["N", 0.1667, 0.3333, 0.5352], ["N", 0.3333, 0.6667, 0.5352], ["N", 0.3333, 0.1667, 0.5352], ["N", 0.5, 0.5, 0.5352], ["N", 0.6667, 0.8333, 0.5352], ["N", 0.5, 0.0, 0.5352], ["N", 0.6667, 0.3333, 0.5352], ["N", 0.8333, 0.6667, 0.5352], ["N", 0.8333, 0.1667, 0.5352], ["Ga", 0.0, 0.5, 0.493], ["Ga", 0.1667, 0.8333, 0.493], ["Ga", 0.0, 0.0, 0.493], ["Ga", 0.1667, 0.3333, 0.493], ["Ga", 0.3333, 0.6667, 0.493], ["Ga", 0.3333, 0.1667, 0.493], ["Ga", 0.5, 0.5, 0.493], ["Ga", 0.6667, 0.8333, 0.493], ["Ga", 0.5, 0.0, 0.493], ["Ga", 0.6667, 0.3333, 0.493], ["Ga", 0.8333, 0.6667, 0.493], ["Ga", 0.8333, 0.1667, 0.493], ["N", 0.1667, 0.6667, 0.4792], ["N", 0.3333, 1.0, 0.4792], ["N", 0.1667, 0.1667, 0.4792], ["N", 0.3333, 0.5, 0.4792], ["N", 0.5, 0.8333, 0.4792], ["N", 0.5, 0.3333, 0.4792], ["N", 0.6667, 0.6667, 0.4792], ["N", 0.8333, 1.0, 0.4792], ["N", 0.6667, 0.1667, 0.4792], ["N", 0.8333, 0.5, 0.4792], ["N", 0.0, 0.8333, 0.4792], ["N", 1.0, 0.3333, 0.4792], ["Ga", 0.1667, 0.6667, 0.437], ["Ga", 0.3333, 1.0, 0.437], ["Ga", 0.1667, 0.1667, 0.437], ["Ga", 0.3333, 0.5, 0.437], ["Ga", 0.5, 0.8333, 0.437], ["Ga", 0.5, 0.3333, 0.437], ["Ga", 0.6667, 0.6667, 0.437], ["Ga", 0.8333, 1.0, 0.437], ["Ga", 0.6667, 0.1667, 0.437], ["Ga", 0.8333, 0.5, 0.437], ["Ga", 0.0, 0.8333, 0.437], ["Ga", 1.0, 0.3333, 0.437], ["N", 0.0, 0.5, 0.4232], ["N", 0.1667, 0.8333, 0.4232], ["N", 0.0, 0.0, 0.4232], ["N", 0.1667, 0.3333, 0.4232], ["N", 0.3333, 0.6667, 0.4232], ["N", 0.3333, 0.1667, 0.4232], ["N", 0.5, 0.5, 0.4232], ["N", 0.6667, 0.8333, 0.4232], ["N", 0.5, 0.0, 0.4232], ["N", 0.6667, 0.3333, 0.4232], ["N", 0.8333, 0.6667, 0.4232], ["N", 0.8333, 0.1667, 0.4232], ["Ga", 0.0, 0.5, 0.381], ["Ga", 0.1667, 0.8333, 0.381], ["Ga", 0.0, 0.0, 0.381], ["Ga", 0.1667, 0.3333, 0.381], ["Ga", 0.3333, 0.6667, 0.381], ["Ga", 0.3333, 0.1667, 0.381], ["Ga", 0.5, 0.5, 0.381], ["Ga", 0.6667, 0.8333, 0.381], ["Ga", 0.5, 0.0, 0.381], ["Ga", 0.6667, 0.3333, 0.381], ["Ga", 0.8333, 0.6667, 0.381], ["Ga", 0.8333, 0.1667, 0.381], ["N", 0.1667, 0.6667, 0.3672], ["N", 0.3333, 1.0, 0.3672], ["N", 0.1667, 0.1667, 0.3672], ["N", 0.3333, 0.5, 0.3672], ["N", 0.5, 0.8333, 0.3672], ["N", 0.5, 0.3333, 0.3672], ["N", 0.6667, 0.6667, 0.3672], ["N", 0.8333, 1.0, 0.3672], ["N", 0.6667, 0.1667, 0.3672], ["N", 0.8333, 0.5, 0.3672], ["N", 0.0, 0.8333, 0.3672], ["N", 1.0, 0.3333, 0.3672], ["H", 0.3333, 1.0, 0.3452], ["H", 0.1667, 0.1667, 0.3452], ["H", 0.3333, 0.5, 0.3452], ["H", 0.5, 0.8333, 0.3452], ["H", 0.6667, 0.6667, 0.3452], ["H", 0.6667, 0.1667, 0.3452], ["H", 0.8333, 0.5, 0.3452], ["H", 0.0, 0.8333, 0.3452], ["H", 1.0, 0.3333, 0.3452], ["Ga", 0.9954, 0.504, 0.0019], ["Ga", 0.1649, 0.8331, 0.0067], ["Ga", 0.9956, 0.9986, 0.0001], ["Ga", 0.1646, 0.3331, 0.0018], ["Ga", 0.3278, 0.6645, 0.0014], ["Ga", 0.3328, 0.1696, 0.0006], ["Ga", 0.4983, 0.5022, 0.9995], ["Ga", 0.6612, 0.8346, 0.9979], ["Ga", 0.5004, 0.999, 0.9983], ["Ga", 0.6627, 0.3347, 0.9976], ["Ga", 0.8293, 0.6618, 0.9959], ["Ga", 0.8316, 0.1681, 0.0006], ["N", 0.1643, 0.6679, 0.0159], ["N", 0.3332, 0.0014, 0.0133], ["N", 0.1638, 0.1648, 0.0144], ["N", 0.3312, 0.4986, 0.0147], ["N", 0.4954, 0.8327, 0.014], ["N", 0.4974, 0.3351, 0.0138], ["N", 0.6692, 0.6711, 0.0123], ["N", 0.8301, 0.9985, 0.0135], ["N", 0.6639, 0.1687, 0.0134], ["N", 0.827, 0.4995, 0.0137], ["N", 0.9948, 0.8297, 0.0127], ["N", 0.9985, 0.3365, 0.014], ["Ga", 0.1669, 0.6657, 0.0574], ["Ga", 0.3356, 0.0018, 0.0563], ["Ga", 0.1665, 0.1665, 0.0562], ["Ga", 0.3338, 0.4996, 0.0562], ["Ga", 0.5001, 0.8338, 0.0556], ["Ga", 0.5006, 0.3345, 0.0555], ["Ga", 0.6676, 0.6679, 0.0547], ["Ga", 0.832, 0.9992, 0.0555], ["Ga", 0.6662, 0.1677, 0.0552], ["Ga", 0.8312, 0.4998, 0.0554], ["Ga", 0.9967, 0.832, 0.056], ["Ga", 0.9995, 0.3334, 0.0561], ["N", 0.0, 0.5, 0.0698], ["N", 0.1667, 0.8333, 0.0698], ["N", 0.0, 0.0, 0.0698], ["N", 0.1667, 0.3333, 0.0698], ["N", 0.3333, 0.6667, 0.0698], ["N", 0.3333, 0.1667, 0.0698], ["N", 0.5, 0.5, 0.0698], ["N", 0.6667, 0.8333, 0.0698], ["N", 0.5, 0.0, 0.0698], ["N", 0.6667, 0.3333, 0.0698], ["N", 0.8333, 0.6667, 0.0698], ["N", 0.8333, 0.1667, 0.0698], ["Ga", 0.0, 0.5, 0.112], ["Ga", 0.1667, 0.8333, 0.112], ["Ga", 0.0, 0.0, 0.112], ["Ga", 0.1667, 0.3333, 0.112], ["Ga", 0.3333, 0.6667, 0.112], ["Ga", 0.3333, 0.1667, 0.112], ["Ga", 0.5, 0.5, 0.112], ["Ga", 0.6667, 0.8333, 0.112], ["Ga", 0.5, 0.0, 0.112], ["Ga", 0.6667, 0.3333, 0.112], ["Ga", 0.8333, 0.6667, 0.112], ["Ga", 0.8333, 0.1667, 0.112], ["N", 0.1667, 0.6667, 0.1258], ["N", 0.3333, 1.0, 0.1258], ["N", 0.1667, 0.1667, 0.1258], ["N", 0.3333, 0.5, 0.1258], ["N", 0.5, 0.8333, 0.1258], ["N", 0.5, 0.3333, 0.1258], ["N", 0.6667, 0.6667, 0.1258], ["N", 0.8333, 1.0, 0.1258], ["N", 0.6667, 0.1667, 0.1258], ["N", 0.8333, 0.5, 0.1258], ["N", 0.0, 0.8333, 0.1258], ["N", 1.0, 0.3333, 0.1258], ["Ga", 0.1667, 0.6667, 0.168], ["Ga", 0.3333, 1.0, 0.168], ["Ga", 0.1667, 0.1667, 0.168], ["Ga", 0.3333, 0.5, 0.168], ["Ga", 0.5, 0.8333, 0.168], ["Ga", 0.5, 0.3333, 0.168], ["Ga", 0.6667, 0.6667, 0.168], ["Ga", 0.8333, 1.0, 0.168], ["Ga", 0.6667, 0.1667, 0.168], ["Ga", 0.8333, 0.5, 0.168], ["Ga", 0.0, 0.8333, 0.168], ["Ga", 1.0, 0.3333, 0.168], ["N", 0.0, 0.5, 0.1818], ["N", 0.1667, 0.8333, 0.1818], ["N", 0.0, 0.0, 0.1818], ["N", 0.1667, 0.3333, 0.1818], ["N", 0.3333, 0.6667, 0.1818], ["N", 0.3333, 0.1667, 0.1818], ["N", 0.5, 0.5, 0.1818], ["N", 0.6667, 0.8333, 0.1818], ["N", 0.5, 0.0, 0.1818], ["N", 0.6667, 0.3333, 0.1818], ["N", 0.8333, 0.6667, 0.1818], ["N", 0.8333, 0.1667, 0.1818], ["Ga", 0.0, 0.5, 0.224], ["Ga", 0.1667, 0.8333, 0.224], ["Ga", 0.0, 0.0, 0.224], ["Ga", 0.1667, 0.3333, 0.224], ["Ga", 0.3333, 0.6667, 0.224], ["Ga", 0.3333, 0.1667, 0.224], ["Ga", 0.5, 0.5, 0.224], ["Ga", 0.6667, 0.8333, 0.224], ["Ga", 0.5, 0.0, 0.224], ["Ga", 0.6667, 0.3333, 0.224], ["Ga", 0.8333, 0.6667, 0.224], ["Ga", 0.8333, 0.1667, 0.224], ["N", 0.1667, 0.6667, 0.2378], ["N", 0.3333, 1.0, 0.2378], ["N", 0.1667, 0.1667, 0.2378], ["N", 0.3333, 0.5, 0.2378], ["N", 0.5, 0.8333, 0.2378], ["N", 0.5, 0.3333, 0.2378], ["N", 0.6667, 0.6667, 0.2378], ["N", 0.8333, 1.0, 0.2378], ["N", 0.6667, 0.1667, 0.2378], ["N", 0.8333, 0.5, 0.2378], ["N", 0.0, 0.8333, 0.2378], ["N", 1.0, 0.3333, 0.2378], ["H", 0.3333, 1.0, 0.2598], ["H", 0.1667, 0.1667, 0.2598], ["H", 0.3333, 0.5, 0.2598], ["H", 0.5, 0.8333, 0.2598], ["H", 0.6667, 0.6667, 0.2598], ["H", 0.6667, 0.1667, 0.2598], ["H", 0.8333, 0.5, 0.2598], ["H", 0.0, 0.8333, 0.2598], ["H", 1.0, 0.3333, 0.2598], ["Sc", 0.4607, 0.6657, 0.9387], ["Sc", 0.7644, 0.3396, 0.8969], ["O", 0.7904, 0.7524, 0.8192], ["O", 0.5563, 0.6934, 0.7027], ["O", 0.958, 0.4409, 0.9146], ["O", 0.1708, 0.5268, 0.8556], ["O", 0.8394, 0.8224, 0.8781], ["O", 0.1353, 0.6443, 0.8032], ["O", 0.659, 0.1574, 0.9162], ["O", 0.1151, 0.9924, 0.8505], ["Sc", 0.8056, 0.1427, 0.8384], ["Sc", 0.638, 0.5156, 0.9319], ["O", 0.7133, 0.0199, 0.7969], ["Sc", 0.1273, 0.4663, 0.9407], ["O", 0.7538, 0.7549, 0.7463], ["O", 0.5509, 0.6259, 0.7903], ["Sc", 0.795, 0.6403, 0.8622], ["O", 0.2949, 0.6337, 0.9632], ["O", 0.6814, 0.334, 0.6439], ["O", 0.9808, 0.1709, 0.8593], ["O", 0.0727, 0.604, 0.7475], ["Sc", 0.6189, 0.302, 0.8291], ["O", 0.021, 0.0073, 0.9607], ["O", 0.116, 0.8672, 0.7338], ["O", 0.1335, 0.2774, 0.7547], ["O", 0.3776, 0.1778, 0.6444], ["O", 0.0118, 0.6342, 0.6906], ["Sc", 0.9479, 0.6778, 0.7275], ["O", 0.0042, 0.0479, 0.795], ["O", 0.6277, 0.8487, 0.9592], ["O", 0.0157, 0.5441, 0.9637], ["Sc", 0.7009, 0.9855, 0.6635], ["O", 0.2562, 0.4218, 0.6944], ["O", 0.9554, 0.7186, 0.7808], ["O", 0.3096, 0.1766, 0.7485], ["O", 0.4143, 0.2155, 0.845], ["O", 0.3, 0.723, 0.6949], ["Sc", 0.6588, 0.8289, 0.8865], ["O", 0.7467, 0.577, 0.6975], ["O", 0.2823, 0.5105, 0.916], ["Ti", 0.6412, 0.4265, 0.72], ["Sc", 0.5299, 0.1736, 0.6706], ["O", 0.5524, 0.0272, 0.6456], ["O", 0.2752, 0.8304, 0.8558], ["O", 0.3604, 0.0571, 0.9008], ["O", 0.1616, 0.1531, 0.9071], ["Sc", 0.1292, 0.3352, 0.8379], ["O", 0.5086, 0.6716, 0.8465], ["O", 0.8138, 0.6459, 0.6442], ["Sc", 0.3105, 0.8619, 0.8998], ["O", 0.1775, 0.3032, 0.6424], ["O", 0.2911, 0.6427, 0.6431], ["O", 0.3223, 0.1668, 0.9602], ["Sc", 0.0502, 0.2345, 0.6764], ["O", 0.4647, 0.3171, 0.6984], ["O", 0.974, 0.6651, 0.8466], ["Ti", 0.9566, 0.6032, 0.9307], ["O", 0.5762, 0.6332, 0.9067], ["Sc", 0.319, 0.3475, 0.7302], ["Sc", 0.3618, 0.2448, 0.8841], ["Sc", 0.3559, 0.5841, 0.8783], ["O", 0.9198, 0.3327, 0.7563], ["O", 0.8339, 0.6432, 0.956], ["Sc", 0.4559, 0.4802, 0.8288], ["O", 0.6277, 0.153, 0.7537], ["O", 0.6442, 0.0093, 0.7026], ["O", 0.3301, 0.5448, 0.7453], ["Sc", 0.8347, 0.4925, 0.6669], ["Ti", 0.7362, 0.8871, 0.7251], ["O", 0.1775, 0.8282, 0.6448], ["Sc", 0.3081, 0.0146, 0.8359], ["Ti", 0.6953, 0.0343, 0.9391], ["O", 0.5374, 0.334, 0.907], ["O", 0.0078, 0.5221, 0.6437], ["O", 0.8299, 0.1582, 0.9615], ["O", 0.399, 0.0281, 0.7002], ["O", 0.5296, 0.4761, 0.7436], ["Sc", 0.4983, 0.1692, 0.9357], ["Sc", 0.3844, 0.61, 0.6775], ["O", 0.8094, 0.8967, 0.6878], ["Sc", 0.6964, 0.6978, 0.6703], ["Sc", 0.441, 0.8916, 0.7192], ["Sc", 0.1064, 0.4429, 0.7337], ["O", 0.1737, 0.1603, 0.6927], ["O", 0.1482, 0.3103, 0.9616], ["Sc", 0.9945, 0.0209, 0.88], ["O", 0.1204, 0.7408, 0.9179], ["O", 0.8732, 0.1456, 0.6462], ["Sc", 0.1737, 0.7996, 0.7706], ["O", 0.6208, 0.4778, 0.8449], ["O", 0.5075, 0.0149, 0.9591], ["Ti", 0.1594, 0.6837, 0.6648], ["O", 0.5102, 0.093, 0.8116], ["O", 0.2039, 0.9661, 0.7984], ["O", 0.5652, 0.8345, 0.7484], ["O", 0.3226, 0.3964, 0.864], ["Sc", 0.2049, 0.1668, 0.7838], ["O", 0.3813, 0.8982, 0.7617], ["O", 0.9609, 0.2948, 0.8119], ["O", 0.4519, 0.7914, 0.9022], ["Sc", 0.2417, 0.0477, 0.7151], ["Sc", 0.649, 0.8148, 0.8173], ["Ti", 0.1325, 0.6605, 0.8413], ["Sc", 0.9306, 0.4886, 0.7815], ["Sc", 0.9998, 0.8817, 0.814], ["O", 0.7829, 0.9954, 0.9107], ["Sc", 0.7443, 0.6155, 0.7821], ["O", 0.6983, 0.9441, 0.8506], ["O", 0.8456, 0.063, 0.7387], ["O", 0.7023, 0.3133, 0.6995], ["Ti", 0.1616, 0.1598, 0.946], ["Ti", 0.5136, 0.6422, 0.7504], ["O", 0.6396, 0.8068, 0.6424], ["Sc", 0.9348, 0.169, 0.7758], ["O", 0.7473, 0.4412, 0.8001], ["O", 0.2716, 0.3342, 0.8091], ["O", 0.7871, 0.501, 0.7474], ["O", 0.6379, 0.3455, 0.9589], ["Sc", 0.3416, 0.313, 0.6658], ["O", 0.4857, 0.515, 0.6487], ["O", 0.7436, 0.2734, 0.856], ["O", 0.9725, 0.3214, 0.7018], ["Sc", 0.7827, 0.2087, 0.7235], ["O", 0.8044, 0.5474, 0.9022], ["O", 0.5066, 0.5307, 0.9608], ["Ti", 0.5556, 0.025, 0.7799]]}, "definitions": "The barrier for holes is the channel's valence edge less the insulator's, and that for electrons is the insulator's conduction edge less the channel's. By our own rule, the glass's valence edge passes over one filled level for every 20 anions, which in oxides usually puts it 0.2 to 0.7 eV under the highest, and with nitrogen can put it further. Its conduction edge passes over up to as many empty levels that are spread over fewer than ten atoms.", "run_times": ["r²SCAN and HSE06 on the channel's crystal (4 atoms): 11 s on 16 vCPUs (Intel Xeon).", "melt, quench and vibrations of the glass with PET-MAD, 6 runs (104 atoms): 1,713 to 5,032 s each on 4 vCPUs (AMD EPYC).", "r²SCAN relaxation of the glass in the DFT code, 6 runs (104 atoms): 136 to 363 s each on 16 vCPUs (AMD EPYC).", "levels of the glass in the DFT code, once with HSE06 and twice with dielectric-dependent PBE0, 6 runs (104 atoms): 237 to 515 s each on 16 vCPUs (AMD EPYC, Intel Xeon).", "melt and quench of the insulator on the channel with PET-MAD, 10 runs (294 atoms): 732 to 5,197 s each on 16 vCPUs (AMD EPYC, Intel Xeon).", "r²SCAN relaxation of the stack in the DFT code, 10 runs (384 atoms): 395 to 773 s each on 16 vCPUs (AMD EPYC, Intel Xeon)."]}